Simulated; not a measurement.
{"property": "formation energy and charge levels of a defect in a 2D semiconductor or insulator", "host": "monolayer GeSe (puckered)", "formula": "GeSe", "defect": "Al on a site of Ge", "symbol": "Al_Ge", "series": ["Atoms on a site of Ge, in monolayer GeSe, with what is put in changing", "Monolayers with Al on the site of a cation, with the host changing"], "method": "Plane-wave PAW DFT in our DFT code, on a free-standing monolayer that repeats only in its plane, with no symmetry and no vibrations. r²SCAN+rVV10 made 85 rough relaxations in a cell of 48 sites at one k-point, from different sites, remade bonds, random moves and net spins, and from the lowest neutral shapes among 120 relaxations in the learned potential PET-MAD and in another. r²SCAN+rVV10 relaxed the lowest few at each charge in the main cell of 100 sites at Γ, and HSE06, which has no dispersion here, relaxed the lowest few of those, and each charge's shape at the next. r²SCAN+rVV10 also tried HSE06's lowest. rev-vdW-DF2 relaxed only r²SCAN+rVV10's lowest, or failing that HSE06's. Each of these three functionals has its own lattice, which is held. Forces were brought under 0.025 eV/Å. The charges from −2 to +2 were tried. The screened hybrid is a single point on HSE06's structure. It is r²SCAN with a share of exact exchange that follows the sheet's calculated screening, from 8% at short range to 100% at long range. Spin–orbit coupling is only in the values that name it, which are single points with any moment along the normal. Each listed charge's lowest state in the main cell was tested by our DFT code's search for lower electronic states. A charged cell is corrected to a lone defect by our own form of the dielectric-slab correction (after Komsa and others, Phys. Rev. X 4, 031044), with r²SCAN+rVV10's static polarisabilities and the far atoms' potentials.", "lab_check_and_known_error": "This kind missed its lab check for levels, sites and ionisation energies, and passed it for the type of doping. The levels were measured by tunnelling in Mo and W dichalcogenides on substrates, while these sheets are free, and are themselves uncertain by 0.1 to 0.35 eV. With spin–orbit shifts added, HSE06's one-electron levels missed 21 measured depths by 0.30 eV on average (14% of the gap, against a mark of 10%), mostly by being shallower, and ordered 87% of clearly different pairs rightly. Its charge transition levels missed 12 by 0.29 eV (15%), the screened hybrid's by 0.27 (14%), and both ordered only 55% rightly. HSE06 had the measured type of doping in 24 of 26 cases, and the site, shape or spin in 10 of 14, some of them measured on thicker crystals, and two hosts' ionisation energies missed by 3% on average. Before doubtful measurements were set aside those were 25 of 29, 10 of 15 and, for three hosts, 6%. No formation energy was checked against a measurement. In r²SCAN+rVV10, and mostly in Mo and W dichalcogenides, a cell about twice as large moved formation energies and levels by 0.02 eV on average (under 1% of the mean energy or gap), though a shallow carrier's can move by 0.2. In that functional VASP repeated 49 formation energies to 0.02 eV on average (0.7% of their mean size), and 99 levels to under 0.01 eV (0.3% of the gap). In 59 cases from across this kind, a search with three times the starts found an HSE06 state that was over 0.1 eV lower (4% of a typical gap) at 10 of 195 charges, by up to 0.85 eV, though at none in a Mo or W dichalcogenide.", "definitions": "A defect counts as named while its guests stay near their sites and no other atom leaves its own by most of a bond. Other defects of the same atoms, such as swaps, weren't searched in full. Charge transition levels are thermodynamic, between the lowest shapes and spins found at each charge, and include the weakly screened energy of charging a sheet in vacuum. Of the band gaps, only the screened hybrid's and G₀W₀'s have that energy too, so a level just beyond another method's edge (a negative depth) can be inside a free sheet's gap. The screened hybrid's depths can be a few tenths of an eV too large, as its gap is mostly wider than G₀W₀'s and lacks spin–orbit coupling. A substrate or a dielectric would narrow the gap, and make donors and acceptors shallower. A carrier spreads over the cell if its mean weight on the outer half of the atoms is over 60% of that on all. A charge that is only such a carrier isn't counted, and a method that doesn't hold a charge has no value for its levels. A defect that is positive at mid-gap acts as a donor, and one that is negative as an acceptor, while a neutral one may still be a deep trap. There two charges are given where a level lies within 0.1 eV, and a neutral defect's spread carrier counts as given up. The screening length is 2π times the in-plane polarisability. One-electron levels are Kohn–Sham eigenvalues above that method's valence band, aligned by the far atoms with no charge correction. They're among the ten bands on either side of the last filled one, less those that spread over the cell. Without spin or spin–orbit coupling each holds two electrons. HSE06's solid reservoirs have r²SCAN+rVV10's cells, which are scaled to its own minimum unless they hold layers, chains or molecules. In a limit that is rich in one of the host's elements, the monolayer sets the other's, and no further compound is considered. A method in which the monolayer is unstable against its elements has no such limits. Heights count from the bent sheet, and nearest atoms are in Å from the defect's middle, with z along the normal. Moments are Hirshfeld's. A small v is a vacancy.", "notes": ["At the charge +2, r²SCAN+rVV10 didn't hold a further hole at the defect.", "In r²SCAN+rVV10 the level to the charge -2 lies well inside the conduction band, and isn't listed."], "host_values": {"lattice_constants_Å": {"HSE06": [3.798, 4.605], "r²SCAN+rVV10": [3.765, 4.633], "rev-vdW-DF2": [3.96, 4.285]}, "bonds_in_HSE06_Å": {"Ge–Se": [2.52, 2.57]}, "band_gap_eV": {"HSE06": 1.91, "screened hybrid": 2.65, "r²SCAN+rVV10": 1.61, "rev-vdW-DF2": 1.19, "r²SCAN+rVV10 with spin–orbit coupling": 1.57, "G₀W₀ from r²SCAN, on HSE06's structure": 2.65}, "valence_band_from_the_vacuum_eV": {"HSE06": -5.12, "screened hybrid": -5.51, "r²SCAN+rVV10": -4.99, "rev-vdW-DF2": -4.71, "r²SCAN+rVV10 with spin–orbit coupling": -4.97}, "static_screening_length_in_r²SCAN+rVV10_Å": 46.0, "carriers_trapped_by_the_perfect_sheet": {"about": "In the same cells and methods, the sheet with no defect was searched for a pair of holes or of electrons that traps itself, from joined atoms and broken bonds, and in HSE06 for a single carrier, from a few distortions. A positive depth means that they are lower trapped than in the band, and a negative one that the state is metastable. No barrier to trapping was calculated, and none of this was checked against a measurement.", "states": [{"carriers": "an electron", "structure_in_HSE06": "No bond is made or broken. The largest moment is 0.23 μB, on Ge.", "transition": "(0/-1)", "below_the_conduction_band_eV": {"HSE06": -0.34, "screened hybrid": 0.04}}, {"carriers": "two electrons", "structure_in_HSE06": "Of the host's atoms, these have drawn together: Ge–Ge from 3.94 to 2.61 Å, Ge–Se from 3.45 to 2.61 Å and Ge–Se from 3.45 to 2.74 Å. Of the host's atoms, these have drawn apart: Ge–Se from 2.57 to 3.12 Å, Ge–Se from 2.57 to 3.16 Å and Ge–Se from 2.57 to 3.47 Å. The sheet bends by 0.3 Å across the cell.", "transition": "(0/-2)", "below_the_conduction_band_eV": {"HSE06": -0.17, "screened hybrid": 0.22, "r²SCAN+rVV10": -0.33}}]}, "formation_energy_eV_per_formula_unit": {"HSE06": -0.36, "r²SCAN+rVV10": -0.17, "rev-vdW-DF2": -0.29}}, "formation_energy_when_neutral_eV": {"from fcc Al and diamond-structure Ge": {"HSE06": -0.6, "r²SCAN+rVV10": -0.59, "rev-vdW-DF2": -0.27}, "on the two limits": "They are lower bounds, since a guest's own compounds with the host's elements may form first, which can raise them by several eV.", "Ge-rich, with Al from fcc Al": {"HSE06": -0.6, "r²SCAN+rVV10": -0.59, "rev-vdW-DF2": -0.27}, "Se-rich, with Al from fcc Al": {"HSE06": -0.96, "r²SCAN+rVV10": -0.76, "rev-vdW-DF2": -0.57}}, "charge_with_the_Fermi_level_at_mid_gap": {"HSE06": "0", "screened hybrid": "0", "r²SCAN+rVV10": "0", "rev-vdW-DF2": "+1 or 0"}, "charges_stable_within_the_gap": {"HSE06": [1, 0, -1], "screened hybrid": [1, 0, -1]}, "charge_transition_levels": [{"transition": "(+1/0)", "from_the_vacuum_eV": {"HSE06": -4.44, "screened hybrid": -4.58, "r²SCAN+rVV10": -4.6, "rev-vdW-DF2": -4.19, "r²SCAN+rVV10 with spin–orbit coupling": -4.6}, "above_the_valence_band_eV": {"HSE06": 0.67, "screened hybrid": 0.93, "r²SCAN+rVV10": 0.39, "rev-vdW-DF2": 0.52, "r²SCAN+rVV10 with spin–orbit coupling": 0.37}, "below_the_conduction_band_eV": {"HSE06": 1.23, "screened hybrid": 1.73, "r²SCAN+rVV10": 1.22, "rev-vdW-DF2": 0.67, "r²SCAN+rVV10 with spin–orbit coupling": 1.2}}, {"transition": "(0/-1)", "from_the_vacuum_eV": {"HSE06": -3.89, "screened hybrid": -3.92, "r²SCAN+rVV10": -3.89, "rev-vdW-DF2": -3.87, "r²SCAN+rVV10 with spin–orbit coupling": -3.89}, "above_the_valence_band_eV": {"HSE06": 1.23, "screened hybrid": 1.59, "r²SCAN+rVV10": 1.1, "rev-vdW-DF2": 0.84, "r²SCAN+rVV10 with spin–orbit coupling": 1.08}, "below_the_conduction_band_eV": {"HSE06": 0.68, "screened hybrid": 1.06, "r²SCAN+rVV10": 0.51, "rev-vdW-DF2": 0.35, "r²SCAN+rVV10 with spin–orbit coupling": 0.49}}], "agreement_of_the_methods": "HSE06, r²SCAN+rVV10 and rev-vdW-DF2 agree on the sign of the formation energy from the elements, and span 0.33 eV, or 55% of the largest. HSE06, screened hybrid, r²SCAN+rVV10 and rev-vdW-DF2 agree on its charge at mid-gap, though a level lies close to there. From the vacuum, the 4 functionals' (+1/0) levels span 0.41 eV, or 21% of HSE06's gap. From the vacuum, the 4 functionals' (0/-1) levels span 0.05 eV, or 3% of HSE06's gap.", "states": [{"charge": 1, "method": "HSE06", "net_spin_μB": 0, "structure": "One Al lies 0.63 Å inwards and 0.20 Å sideways from a site of Ge, with 4 Se at 2.39, 2.43 (×2) and 2.45 Å. Of the host's atoms, these have drawn apart: Ge–Se from 2.57 to 3.93 Å. The sheet bends by 0.2 Å across the cell.", "Bader_charges_e": ["Al +2.19"], "one_electron_levels_in_the_gap_eV": {"HSE06": [], "r²SCAN+rVV10 with spin–orbit coupling": []}, "charge_correction_eV": 0.56, "nearest_atoms": ["Al 0.00 0.00 0.49", "Se 1.90 -1.39 1.10", "Se 0.21 0.57 -1.82", "Se -1.73 -1.63 0.97", "Se -1.17 2.02 1.25", "Ge -1.70 2.23 -1.27", "Se 2.24 2.70 0.91", "Ge 2.04 -2.30 -1.33", "Ge -1.78 -2.43 -1.46", "Ge -3.70 -0.01 1.13", "Ge 2.20 2.29 -1.60", "Ge 4.02 0.13 1.08"], "next_states_found": [{"higher_by_eV": {"HSE06": 0.04}, "net_spin_μB": 0, "structure": "One Se lies 0.66 Å outwards and 1.18 Å sideways from a site of Se, with 1 Al at 2.42 Å and 2 Ge at 2.50 and 2.73 Å. From it, that site's other neighbours are 1 Ge at 3.60 Å. One Al lies 0.55 Å inwards and 0.18 Å sideways from a site of Ge, with 4 Se at 2.42 (×3) and 2.43 Å. Those two sites are 3.44 Å apart. Of the host's atoms, these have drawn together: Ge–Ge from 3.94 to 2.72 Å. The sheet bends by 0.2 Å across the cell."}]}, {"charge": 0, "method": "HSE06", "net_spin_μB": 1, "structure": "One Se lies 0.54 Å outwards and 1.22 Å sideways from a site of Se, with 1 Al at 2.42 Å and 2 Ge at 2.55 and 2.64 Å. From it, that site's other neighbours are 1 Ge at 3.53 Å. One Al lies 0.60 Å inwards and 0.12 Å sideways from a site of Ge, with 4 Se at 2.36, 2.42 (×2) and 2.45 Å. Those two sites are 3.44 Å apart. Of the host's atoms, these have drawn together: Ge–Ge from 3.94 to 2.76 Å. The sheet bends by 0.2 Å across the cell.", "largest_moments_μB": ["Ge 0.36", "Ge 0.24", "Se 0.11"], "Bader_charges_e": ["Se -1.01", "Al +2.19"], "one_electron_levels_in_the_gap_eV": {"HSE06": ["0.41: up, filled, 60% on Ge, 39% on Se", "1.35: down, empty, 69% on Ge, 29% on Se"], "r²SCAN+rVV10 with spin–orbit coupling": ["0.38: filled", "1.04: empty"]}, "nearest_atoms": ["Se -0.13 0.30 1.70", "Al 0.95 -1.61 0.68", "Ge -0.99 0.86 -0.63", "Ge -2.46 2.76 0.71", "Se 2.87 -2.98 1.26", "Se 1.12 -0.97 -1.59", "Ge 1.18 2.59 1.50", "Se -0.81 -3.24 1.12", "Ge -2.79 -1.61 1.36", "Se 0.98 3.32 -0.96", "Se 3.19 1.16 1.05", "Ge 2.95 -3.72 -1.22", "Ge -0.86 -3.89 -1.35", "Se -2.72 -1.00 -1.08", "Se -4.58 1.42 0.99", "Ge 3.06 0.68 -1.46", "Ge 4.96 -1.43 1.23"]}, {"charge": -1, "method": "HSE06", "net_spin_μB": 0, "structure": "One Se lies 0.47 Å outwards and 1.23 Å sideways from a site of Se, with 1 Al at 2.40 Å and 2 Ge at 2.60 Å. From it, that site's other neighbours are 1 Ge at 3.48 Å. One Al lies 0.60 Å inwards and 0.13 Å sideways from a site of Ge, with 4 Se at 2.36, 2.40 and 2.45 (×2) Å. Those two sites are 3.45 Å apart. Of the host's atoms, these have drawn together: Ge–Ge from 3.94 to 2.63 Å. Of the host's atoms, these have drawn apart: Ge–Se from 2.57 to 3.52 Å. The sheet bends by 0.2 Å across the cell.", "Bader_charges_e": ["Se -1.04", "Al +2.19"], "one_electron_levels_in_the_gap_eV": {"HSE06": ["0.63: filled, 72% on Ge, 26% on Se"], "r²SCAN+rVV10 with spin–orbit coupling": ["0.66 (×2): filled"]}, "charge_correction_eV": 0.59, "nearest_atoms": ["Se -0.12 0.31 1.61", "Al 0.95 -1.61 0.63", "Ge -1.14 1.02 -0.68", "Ge -2.52 2.70 0.81", "Se 2.87 -2.99 1.24", "Se 1.26 -1.34 -1.69", "Ge 1.21 2.54 1.43", "Se -0.84 -3.21 1.11", "Ge -2.81 -1.53 1.31", "Ge 2.91 -3.58 -1.26", "Se 3.19 1.09 0.93", "Se 0.98 3.34 -1.00", "Ge -0.90 -3.83 -1.35", "Ge 3.05 0.50 -1.56", "Se -2.76 -0.97 -1.11", "Se -4.65 1.34 1.01"], "next_states_found": [{"higher_by_eV": {"HSE06": 0.27}, "net_spin_μB": 0, "structure": "One Se lies 1.24 Å outwards and 0.73 Å sideways from a site of Se, with 1 Al at 2.34 Å and 1 Ge at 2.42 Å. From it, that site's other neighbours are 1 Ge at 4.39 Å. One Al lies 0.69 Å inwards and 1.29 Å sideways from a site of Se, with 3 Se at 2.34 and 2.52 (×2) Å and 1 Ge at 2.60 Å. A site of Ge is empty, and around it Se–Se is 3.74 Å, against 3.79 Å in the perfect sheet. Those two sites are 2.57 Å apart. The sheet bends by 0.4 Å across the cell."}]}], "lowest_neutral_shapes_of_the_search": [{"method": "r²SCAN+rVV10, roughly, in the small cell", "above_the_lowest_eV": 0.0, "net_spin_μB": 1, "structure": "One Se lies 0.53 Å outwards and 1.22 Å sideways from a site of Se, with 1 Al at 2.43 Å and 2 Ge at 2.55 and 2.65 Å. From it, that site's other neighbours are 1 Ge at 3.48 Å. One Al lies 0.61 Å inwards and 0.13 Å sideways from a site of Ge, with 4 Se at 2.37 and 2.43 (×3) Å. Around a taken site of Se, Ge–Ge has closed from 3.95 to 2.78 Å. Those two sites are 3.46 Å apart."}, {"method": "r²SCAN+rVV10, roughly, in the small cell", "above_the_lowest_eV": 0.22, "net_spin_μB": 1, "structure": "One Al lies 0.31 Å inwards from a site of Ge, with 3 Se at 2.44 and 2.46 (×2) Å."}, {"method": "r²SCAN+rVV10, roughly, in the small cell", "above_the_lowest_eV": 0.36, "net_spin_μB": 1, "structure": "One Al lies 1.03 Å inwards and 1.05 Å sideways from a site of Ge, with 3 Se at 2.30, 2.40 and 2.44 Å and 1 Ge at 2.67 Å. Of the host's atoms, these have drawn apart: Ge–Se from 2.52 to 3.79 Å. The sheet bends by 0.2 Å across the cell."}], "run_times": ["r²SCAN+rVV10 single point in our DFT code (48 atoms): 20 s on 4 vCPUs (AMD EPYC).", "r²SCAN+rVV10 rough relaxations of the search, up to eight in turn, in our DFT code, 15 runs (48 atoms): 69 to 4,330 s each on 4 vCPUs (AMD EPYC 9755).", "relaxations with a learned potential, and not DFT (48 atoms): 2 s on one shared H100.", "relaxations with the learned potential PET-MAD, and not DFT (48 atoms): 110 s on 16 vCPUs (AMD EPYC).", "r²SCAN+rVV10 single point in our DFT code, 5 runs (100 atoms): 39 to 165 s each on 16 vCPUs (AMD EPYC, AMD EPYC 9755, Intel Xeon Platinum 8488C).", "r²SCAN+rVV10 relaxation in our DFT code, 11 runs (100 atoms): 157 to 516 s each on 16 vCPUs (AMD EPYC 9755, Intel Xeon Platinum 8259CL).", "HSE06 single point in our DFT code (100 atoms): 10 s on one H200.", "HSE06 relaxation in our DFT code, 9 runs (100 atoms): 15 to 28 s each on one H100.", "HSE06 search for a lower electronic state in our DFT code, 4 runs (100 atoms): 37 to 42 s each on one H100.", "r²SCAN+rVV10 search for a lower electronic state in our DFT code, 4 runs (100 atoms): 259 to 357 s each on 16 vCPUs (AMD EPYC 9755, Intel Xeon 6975P-C).", "screened hybrid single point in our DFT code (100 atoms): 30 s on one H200.", "screened hybrid single point with a search for a lower electronic state in our DFT code, 3 runs (100 atoms): 48 to 97 s each on one H100.", "rev-vdW-DF2 single point in our DFT code (100 atoms): 35 s on 16 vCPUs (AMD EPYC).", "rev-vdW-DF2 relaxation with a search for a lower electronic state in our DFT code, 3 runs (100 atoms): 114 to 317 s each on 16 vCPUs (AMD EPYC 9755, Intel Xeon 6975P-C).", "r²SCAN+rVV10 spin–orbit single point in our DFT code (100 atoms): 13 s on one H200.", "r²SCAN+rVV10 spin–orbit single point with a search for a lower electronic state in our DFT code, 3 runs (100 atoms): 13 to 35 s each on one H100."]}